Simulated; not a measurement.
{"formula": "YScW2N6", "space_group": "C2/c", "property": "band gap under pressure", "method": {"name": "r²SCAN, from cells of slightly less and more volume with the shape and atoms relaxed, at 0 K", "program": "dft", "known_error": "In our tests of r²SCAN on nine mostly stiff crystals without moments, the gap's dE/d ln V was on average 1.0 eV from the measured one and its dE/dP 7 meV per GPa, though a soft crystal's error per GPa can be many times that."}, "notes": ["The slopes leave out spin–orbit coupling, which can change them.", "The remaining notes are on the crystal's structure and ground state.", "The gap in r²SCAN is typically 20 to 30% too narrow, by our tests."], "values": {"gap_slope_with_pressure_meV_per_GPa": 19.0, "gap_slope_with_log_volume_eV": -2.22, "least_direct_gap_slope_with_log_volume_eV": -2.15, "hydrostatic_bulk_modulus_GPa": 117}, "structure": {"cell": {"a": 11.277, "b": 9.448, "c": 6.204, "beta": 114.81}, "sites": [["Y", "4e", 0, 0.0959, 0.25], ["Sc", "4e", 0, 0.7289, 0.25], ["W", "8f", 0.2064, 0.4146, 0.187], ["N", "8f", 0.1131, 0.1084, 0.6708], ["N", "8f", 0.1223, 0.2504, 0.1483], ["N", "8f", 0.145, 0.462, 0.8657]], "relaxed_in": "r²SCAN", "starting_structure": "a calculated one from the Alexandria database"}, "ground_state": {"method": "r²SCAN", "program": "dft", "energy_above_hull_meV_per_atom": 35, "band_gap_eV": 2.28, "band_gap_with_spin_orbit_eV": 2.26, "magnetic_order": "none"}, "notes_on_the_results": {"notes": ["With 2% less and more volume (steps of 0.02 in ln V), and the shape and atoms relaxed, the pressure changes by +2.29 and −2.38 GPa, which is a bulk modulus of 117 GPa. Each 1% of volume changes a by 0.18%, b by 0.70% and c by 0.15%, and the angles too.", "The r²SCAN gap changes by +48 meV when squeezed and by −41 meV when stretched, so dE/d ln V is −2.22 eV and dE/dP is 19.0 meV per GPa.", "The least direct gap changes by +46 meV when squeezed and by −40 meV when stretched, so its dE/d ln V is −2.15 eV and its dE/dP is 18.4 meV per GPa."]}, "run_times": {"this_property": ["r²SCAN relaxation in a fixed cell, 9 runs (20 atoms, 120 k-points): from 20 s (4 steps) to 34 s (6 steps) on 16 vCPUs (AMD EPYC), summing to 4.0 min.", "r²SCAN single point with band energies, 3 runs (20 atoms, 32 k-points, bands at 64 k-points): 9 to 12 s each on 16 vCPUs (AMD EPYC), summing to 32 s.", "Together these used 72 vCPU-minutes."]}}